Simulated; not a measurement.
{"formula": "CuMnS2", "space_group": "Cm", "property": "Bader charges", "method": {"name": "r²SCAN, with Bader's analysis of the density", "program": "our DFT code", "known_error": "In our tests on over 100 crystals, our DFT code's and VASP's mean charges of an element differed by 0.01 e in the median, and by about 0.3 e at most, in perchlorates, where our DFT code's match a calculation with all the electrons."}, "notes": ["Sites are numbered by element in the order of the structure's list, and are given only where an element's atoms differ by 0.05 e or more.", "A Bader charge is not an oxidation state: in a salt it's usually smaller, and in an alloy it also counts how the atoms share the space.", "Our own script averages the atoms' charges, and gives any maximum of the density on a bond between two like atoms of a non-metal or metalloid to those atoms.", "Electrons between the atoms, as in an electride, count as an atom's unless the density has a maximum there.", "The remaining notes are on the crystal's structure and ground state.", "Another structure of this formula, one from OQMD in space group I-42d, lies 78 meV per atom below the crystal.", "Without a U, r²SCAN can turn an insulating sulfide or selenide with moments into a metal, as r²SCAN did GaV₄S₈ in our tests, though most such metals had no gap in HSE06 either.", "r²SCAN can give a metal moments that are too large, or that the real one lacks, and can choose the wrong order."], "structure": {"cell": {"a": 14.789, "b": 3.549, "c": 5.836, "beta": 97.87}, "sites": [["Cu", "2a", 0, 0, 0], ["Cu", "2a", 0.0982, 0, 0.4067], ["Mn", "2a", 0.3647, 0, 0.0756], ["Mn", "2a", 0.7016, 0, 0.997], ["S", "2a", 0.1187, 0, 0.7919], ["S", "2a", 0.2389, 0, 0.2725], ["S", "2a", 0.5066, 0, 0.2791], ["S", "2a", 0.8491, 0, 0.8208]], "relaxed_in": "r²SCAN", "starting_structure": "a calculated one from the Alexandria database"}, "values": {"mean_charges_e": {"Cu": 0.57, "Mn": 1.21, "S": -0.89}, "charges_of_unlike_sites_e": {"Cu1": 0.53, "Cu2": 0.61, "Mn1": 1.16, "Mn2": 1.26, "S1": -0.84, "S2": -0.93, "S3": -0.87, "S4": -0.91}, "mean_basin_volumes_Å3": {"Cu": 13.0, "Mn": 11.4, "S": 25.7}}, "ground_state": {"method": "r²SCAN", "program": "our DFT code", "energy_above_hull_meV_per_atom": 92, "magnetic_order": "antiferromagnetic"}, "notes_on_the_results": {"notes": ["The remaining notes are on the crystal's structure and ground state.", "The crystal's relaxation began in space group P1 with 8 atoms in the primitive cell, and ended within 0.03 Å of the higher symmetry of space group Cm."]}, "run_times": {"this_property": ["Our DFT code, r²SCAN single point with Bader charges (16 atoms, 336 k-points, spin-polarised): 7.5 min on 16 vCPUs (Intel Xeon)."]}}